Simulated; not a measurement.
{"formula": "CaRhGa2", "space_group": "Cmcm", "property": "electric field gradients and quadrupole couplings", "method": {"name": "r²SCAN", "program": "dft", "known_error": "In our tests on 74 crystals, 83 quadrupole couplings of various elements lay typically 10% from the measured ones, and within 25% four times in five, though small ones can be far off."}, "notes": ["The gradients are for atoms at rest. Vzz is the tensor's principal value of largest size. A coupling is the size of eQVzz/h, for the isotope's tabulated quadrupole moment Q (Stone, IAEA, INDC(NDS)-0833, 2021)."], "caution": "Some of these results are doubtful; see the notes after them.", "values": {"sites": {"Ca": {"Vzz_1e21_V_per_m2": -2.79, "asymmetry": 0.87, "isotope": "43Ca", "quadrupole_coupling_size_MHz": 2.76, "highest_NQR_line_MHz": 0.543}, "Rh": {"Vzz_1e21_V_per_m2": 5.15, "asymmetry": 0.29}, "Ga": {"Vzz_1e21_V_per_m2": 7.61, "asymmetry": 0.01, "Vzz_axis": "at 63° to its shortest bond (to Rh)", "isotope": "69Ga", "quadrupole_coupling_size_MHz": 31.5, "highest_NQR_line_MHz": 15.7}}}, "structure": {"cell": {"a": 4.171, "b": 10.354, "c": 7.036}, "sites": [["Ca", "4c", 0, 0.0628, 0.25], ["Rh", "4c", 0, 0.7868, 0.25], ["Ga", "8f", 0, 0.3429, 0.0561]], "relaxed_in": "r²SCAN", "starting_structure": "a calculated one from the Alexandria database"}, "ground_state": {"method": "r²SCAN", "program": "dft", "energy_above_hull_meV_per_atom": 27, "magnetic_order": "none"}, "notes_on_the_results": {"notes": ["Among the atoms of Ga, Vzz lies along 2 different directions.", "By Löwdin's projections, Ga's p orbital along the axis of Vzz holds 0.69 electrons, and the two across it 0.76 each on average. These counts move charge from anions to cations, so they compare only between sites with like neighbours, and to about 0.03 electron. In our tests an imbalance of under 0.2 electron followed the gradient poorly.", "At Ca and Rh, a coarser mesh of k-points may change the gradient by up to a quarter, or by 0.04 × 10²¹ V/m² where it is small.", "Where the asymmetry is near 1, Vzz's sign and axis say little.", "The remaining notes are on the crystal's structure and ground state.", "The crystal lies 27 meV per atom above another structure of this formula, one from OQMD in space group Pnma."]}, "run_times": {"this_property": ["r²SCAN single point with electric field gradients, 2 runs (8 atoms): 8 s (1,344 k-points) and 12 s (2,700 k-points) on 16 vCPUs (AMD EPYC).", "r²SCAN single point (8 atoms, 576 k-points): 37 s on 4 vCPUs (Intel Xeon).", "Together these used 7.8 vCPU-minutes."]}}